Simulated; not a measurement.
{"formula": "KAg2F3", "space_group": "Cmc2_1", "property": "effective masses", "method": {"name": "r²SCAN without spin–orbit coupling or phonons, as the bare bands' conductivity masses, averaged over each edge's carriers at 300 K", "program": "The DFT code and BoltzTraP2 26.3.1"}, "notes": ["A carrier's mass is the harmonic mean over directions.", "The distance to the next band is the least at one k-point, among the states within 0.1 eV of the edge.", "Coordinates of k are in the reciprocal axes of the conventional cell.", "The remaining notes are on the crystal's structure and ground state.", "r²SCAN puts Cu's and Ag's filled d levels too high, so such a compound's gap is typically 1 to 2 eV too narrow, and can close."], "caution": "Some of these results are doubtful; see the notes after them.", "values": {"electron_mass_mₑ": 0.57, "electron_masses_by_direction_mₑ": {"along a": 0.45, "along c": 0.61, "along b": 0.7}, "electron_density_of_states_mass_mₑ": 0.57, "effective_density_of_conduction_states_at_300_K_per_cm3": 1.1e+19, "conduction_bottom_at": "Γ", "distance_to_the_next_conduction_band_eV": 3.37, "hole_mass_mₑ": 4.2, "hole_masses_by_direction_mₑ": {"along c": 2.5, "along b": 3.8, "along a": 17}, "hole_density_of_states_mass_mₑ": 4.4, "effective_density_of_valence_states_at_300_K_per_cm3": 2.3e+20, "valence_top_at": "zone-boundary point k = (1, 0, 0)", "distance_to_the_next_valence_band_eV": 0.27}, "structure": {"cell": {"a": 12.104, "b": 5.411, "c": 5.786}, "sites": [["K", "4a", 0, 0.1655, 0], ["Ag", "8b", 0.1868, 0.3711, 0.4984], ["F", "4a", 0, 0.3467, 0.4963], ["F", "8b", 0.1685, 0.0011, 0.749]], "relaxed_in": "r²SCAN", "starting_structure": "a calculated one from the Alexandria database"}, "ground_state": {"method": "r²SCAN", "program": "dft", "energy_above_hull_meV_per_atom": 42, "magnetic_order": "none"}, "notes_on_the_results": {"notes": ["The gap of these bands, 1.18 eV, is well under HSE06's with spin–orbit coupling, 2.42, so their edges may be other states than the real ones, or have other shapes.", "The remaining notes are on the crystal's structure and ground state.", "The crystal's relaxation moved far from the starting structure.", "The crystal's structure is within 0.1 Å of space group Cmcm."], "on_the_method": {"known_error": "We have no test on bands as narrow as its holes', whose masses depend strongly on the functional, and whose real carriers often hop as small polarons."}}, "run_times": {"this_property": ["r²SCAN single point with band energies, 2 runs (12 atoms, 48 k-points): 19 s (bands at 25 k-points) and 31 s (bands at 62 k-points) on 4 vCPUs (Intel Xeon).", "r²SCAN single point with band energies, 4 runs (12 atoms, 48 k-points): from 18 s (bands at 279 k-points) to 28 s (bands at 320 k-points) on 16 vCPUs (Intel Xeon), summing to 84 s.", "BoltzTraP2, band interpolation and Boltzmann transport (12 atoms, 4 bands, 461 irreducible k-points): 19 s on 4 vCPUs (AMD EPYC).", "Together these used 27 vCPU-minutes."]}}